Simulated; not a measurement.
{"formula": "ZrRh2Zn", "space_group": "P4/mmm", "property": "electric field gradients and quadrupole couplings", "method": {"name": "r²SCAN", "program": "dft", "known_error": "In our tests on 74 crystals, 83 quadrupole couplings of various elements lay typically 10% from the measured ones, and within 25% four times in five, though small ones can be far off."}, "notes": ["The gradients are for atoms at rest. Vzz is the tensor's principal value of largest size. A coupling is the size of eQVzz/h, for the isotope's tabulated quadrupole moment Q (Stone, IAEA, INDC(NDS)-0833, 2021)."], "caution": "Some of these results are doubtful; see the notes after them.", "values": {"sites": {"Zr": {"Vzz_1e21_V_per_m2": 2.64, "asymmetry": 0.0, "isotope": "91Zr", "quadrupole_coupling_size_MHz": 11.2, "highest_NQR_line_MHz": 3.37}, "Rh": {"Vzz_1e21_V_per_m2": -7.22, "asymmetry": 0.0}, "Zn": {"Vzz_1e21_V_per_m2": -0.82, "asymmetry": 0.0, "Vzz_axis": "along c (towards a neighbouring Zr)", "isotope": "67Zn", "quadrupole_coupling_size_MHz": 2.41, "highest_NQR_line_MHz": 0.724}}}, "structure": {"cell": {"a": 3.223, "c": 5.957}, "sites": [["Zr", "1a", 0, 0, 0], ["Rh", "2h", 0.5, 0.5, 0.2622], ["Zn", "1b", 0, 0, 0.5]], "relaxed_in": "r²SCAN", "starting_structure": "a calculated one from the Open Quantum Materials Database"}, "ground_state": {"method": "r²SCAN", "program": "dft", "energy_above_hull_meV_per_atom": 70, "magnetic_order": "none"}, "notes_on_the_results": {"notes": ["At Zr and Rh, a coarser mesh of k-points may change the gradient by up to a quarter, or by 0.04 × 10²¹ V/m² where it is small.", "The remaining notes are on the crystal's structure and ground state.", "The crystal lies 70 meV per atom above another structure of this formula, one from the Materials Project in space group Fm-3m."]}, "run_times": {"this_property": ["r²SCAN single point with electric field gradients (4 atoms, 16,250 k-points): 26 s on 16 vCPUs (Intel Xeon).", "r²SCAN single point with electric field gradients (4 atoms, 6,300 k-points): 38 s on 4 vCPUs (Intel Xeon).", "Together these used 9.5 vCPU-minutes."]}}